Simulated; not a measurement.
{"material": "amorphous Hf₆₅Mg₃₅ oxide", "family": "amorphous high-κ oxides", "design": {"base": "Hf", "second": "Mg", "second_percent": 35, "third": null, "third_percent": 0, "fourth": null, "fourth_percent": 0, "nitrogen": 0}, "nominal_atomic_percent": {"Hf": 24.53, "Mg": 13.21, "O": 62.26}, "method": "The learned potential PET-MAD-S 1.6 cooled 6 melts of about 98 atoms (starting temperature 3800 to 4500 K) at 84 to 880 K/ps, with its pressure corrected to DFT's, to 45% of their starting temperature, and then to 300 K in a few ps. r²SCAN+rVV10 then relaxed each glass's atoms and volume at 0 K. Springs kept the hot anions from pairing. So fast a quench leaves more disorder than a real glass has, and the composition may really crystallise or unmix. VASP then calculated the cells in r²SCAN+rVV10 at one k-point, without spin. A cell counts as relaxed if no force is over 0.15 eV/Å. A learned potential proposes how the ions follow a strain or a field, and directions in which it slides are pinned. That can leave one cell's modulus a fifth too high. The moduli are Voigt's averages, an upper bound. Neighbours are counted within 1.32 times the cation's usual distance to its three nearest anions, and their means are over the cations. The mean bond length averages each kind of bond's median. The formation energy is from the elements' crystals and molecules, whose runs had their own cutoff and k-meshes, with no correction. The electrons' responses are plain r²SCAN's. The spectrum is of independent electrons on a finer mesh, with the empty bands raised by HSE06's shift. Tauc's line is fitted where α is 30,000 to 200,000 per cm, and no gap is given where it ends well below the cells' lowest transitions. The index is at 633 nm, from ε∞ in a finite field, with that spectrum's dispersion.", "check_against_measurements": {"summary": "Against measurements on dense films and bulk glasses of oxides and oxynitrides, this method's mean error, and its root-mean-square error in a change, were: density 1% low and 5% (45 cases); Young's modulus 18% low and 21% (29 cases); index 1% high and 3% (34 cases); dielectric constant κ 3% low and 37% (76 cases); Tauc gap 13% low and 23% (31 cases, and 1 with no value). Over amorphous materials of all sorts, they were 1% high and 2% for 50 bond lengths, and 1% high and 13% for 53 coordination numbers. No formation energy or thermal conductivity was compared.", "properties": {"density": {"bar": "met", "least_change_taken_as_resolved": "12%"}, "Young's modulus": {"bar": "missed, with an error in a change of 21% (23% among films), against a bar of 11% and 64% for predicting no change", "least_change_taken_as_resolved": "26%"}, "refractive index": {"bar": "missed, with an error in a change of 4.1% among films, against a bar of 3.5% and 19% for predicting no change", "least_change_taken_as_resolved": "7%"}, "dielectric constant κ": {"bar": "missed, with an error in a change of 37% (45% among films), against a bar of 15% and 90% for predicting no change", "least_change_taken_as_resolved": "57%"}, "Tauc gap": {"bar": "missed, with an error in a change of 23%, against a bar of 9% and 39% for predicting no change", "least_change_taken_as_resolved": "26%"}, "mean bond length": {"bar": "missed, with an error in a change of 2.7% among films, against a bar of 2% and 22% for predicting no change", "least_change_taken_as_resolved": "4%"}, "mean coordination number": {"bar": "missed, with an error in a change of 13% (15% among films), against a bar of 10% and 69% for predicting no change", "least_change_taken_as_resolved": "17%"}}}, "density_g_per_cm3": {"mean": 7.813, "standard_error": 0.138, "cells": 6}, "youngs_modulus_gpa": {"mean": 144.621, "standard_error": 8.131, "cells": 6}, "refractive_index": {"mean": 1.967, "standard_error": 0.018, "cells": 4}, "static_dielectric_constant": {"mean": 17.238, "standard_error": 1.594, "cells": 4}, "tauc_gap_ev": {"mean": 5.566, "standard_error": 0.02, "cells": 4}, "mean_coordination": {"mean": 5.816, "standard_error": 0.085, "cells": 6}, "mean_bond_length_angstrom": {"mean": 2.081, "standard_error": 0.005, "cells": 6}, "formation_energy_ev_per_atom": {"mean": -3.509, "standard_error": 0.009, "cells": 6}, "reuss_lower_bound_on_youngs_modulus_gpa": 123.755, "neighbours": {"Hf": {"O": {"number": 6.145, "median_distance_angstrom": 2.094}}, "Mg": {"O": {"number": 5.205, "median_distance_angstrom": 2.052}}, "O": {"Hf": {"number": 2.421, "median_distance_angstrom": 2.094}, "Mg": {"number": 1.103, "median_distance_angstrom": 2.052}}}, "spectrum": {"note": "Near and below the gap it includes the defect states that so fast a quench leaves.", "photon_energy_ev": [4.6, 5.1, 5.6, 6.1, 6.6, 7.1, 7.6, 8.1, 8.6], "epsilon_2": [0.0, 0.001, 0.049, 0.323, 1.06, 2.419, 3.786, 4.805, 5.036]}, "notes_on_the_results": {"remarks": ["2 of the 6 melts showed Bragg peaks at first, and ended amorphous only when cooled again, faster.", "HSE06's highest filled and lowest empty levels at Γ, which may be a defect's, lie 5.48, 4.96, 5.60, 5.18 eV apart in the cells. It puts the six levels on each side of the gap 1.10 eV further apart, on average, than r²SCAN does.", "Tauc's line is fitted to the cells' mean r²SCAN spectrum of independent electrons, raised by that much, where α is 30,000 to 200,000 cm⁻¹. α first reaches 10,000 cm⁻¹ at 5.75 eV and 100,000 cm⁻¹ at 6.45 eV.", "The cells' own indices are 1.978, 1.921, 2.008, 1.961, and those cells' mean density is 7.703 g/cm³."]}, "run_times": ["melt and quench on the learned potential PET-MAD-S 1.6 (with VASP's single points, to correct its pressure), 6 runs (98 to 101 atoms): 6,382 to 13,821 s each on 4 vCPUs (AMD EPYC).", "r²SCAN+rVV10 relaxation in VASP, 6 runs (98 to 101 atoms): 310 to 596 s each on 16 vCPUs (AMD EPYC).", "r²SCAN response to a field in VASP, 4 runs (98 to 101 atoms): 1,169 to 1,571 s each on 16 vCPUs (AMD EPYC).", "r²SCAN+rVV10 force constants in VASP, 4 runs (98 to 101 atoms): 582 to 881 s each on 16 vCPUs (AMD EPYC).", "r²SCAN+rVV10 elastic constants in VASP, 6 runs (98 to 101 atoms): 751 to 1,310 s each on 16 vCPUs (AMD EPYC).", "HSE06 levels in VASP, 4 runs (98 to 101 atoms): 106 to 238 s each on 16 vCPUs (AMD EPYC, Intel Xeon).", "r²SCAN optical spectrum in VASP, 4 runs (98 to 101 atoms): 495 to 760 s each on 16 vCPUs (AMD EPYC, Intel Xeon)."]}